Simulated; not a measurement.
{"title": "Later ligand exchange, on hydroxylated wurtzite ZnO(0001), with 5.6 bridging OH per nm²: first ZnMe₂ binds at O–H and loses Me as CH₄; and in this step the grafted group loses Me as CH₄ to another O–H", "sort": "later ligand exchange", "process": "Steps of this sort occur in a precursor's half-cycle of atomic layer deposition. These molecules and this surface are one of many combinations that were calculated for comparison, and need not be a working process.", "equation": "O–H* + O–ZnMe* → (O)₂Zn* + CH₄", "notation": "A star marks what is bound to the surface. The atoms before a grafted atom count the surface's hydrogens that its ligands have taken, and it may be bonded to more. Me is methyl.", "surface": "hydroxylated wurtzite ZnO(0001), with 5.6 bridging OH per nm², carrying the product of O–H* + ZnMe₂ → O–ZnMe* + CH₄. Its Zn atom is bonded to one O and one OH of the face's own", "molecules": ["ZnMe₂, dimethylzinc", "CH₄, methane"], "series": [{"series": "on several surfaces: first ZnMe₂ binds at X–H and loses Me as CH₄; and in this step the grafted group loses Me as CH₄ to another X–H", "what_changes": "the surface", "here": "hydroxylated wurtzite ZnO(0001), with 5.6 bridging OH per nm²"}, {"series": "on hydroxylated wurtzite ZnO(0001), with 5.6 bridging OH per nm²: first ZnL₂ binds at O–H and loses L as HL; and in this step the grafted group loses L as HL to another O–H", "what_changes": "the ligand L", "here": "Me"}, {"series": "on hydroxylated wurtzite ZnO(0001), with 5.6 bridging OH per nm²: ZnMe₂ loses one Me after another, the first as it arrives from the gas", "what_changes": "the number of ligands already lost", "here": 1}], "method": {"slab": "The slab was cut from the bulk crystal, with 4 bilayers, of which the lowest 2 are held. It has one OH for every two top Zn, at places that were sought with the learned potential PET-MAD and ranked in r²SCAN+rVV10. Its back has H on half of the O, which fills its bands. The cell has r²SCAN+rVV10's own lattice constants. The slab is undoped, so the field of the crystal's spontaneous polarisation isn't screened by carriers. For this record DFT relaxed all but the 54 held atoms of the slab's 118 (Zn₄₉CH₁₄O₅₄), in a periodic cell of 11.17 by 11.17 Å at 120° (1.08 nm²) that is 27.5 Å high. Any DFT that went into making the slab beforehand, as for its lattice constants, was done in our DFT code, another plane-wave PAW code.", "dft": "Plane-wave PAW DFT in VASP 6.6.1, with a cutoff of 500 eV, the Γ point alone, Gaussian smearing of 0.01 eV and a dipole correction. Each gas is one molecule in a box, at the same cutoff. The PAW datasets are VASP's C_GW_new, H_GW, O_GW_new and Zn_GW, whose projectors are applied in real space on slabs. Structures were converged on r²SCAN+rVV10's own forces, to 0.03 eV/Å unless a doubt says otherwise, by our optimiser, in which a learned potential only chooses the next point. Each energy is then a single point from a fresh start, with its total moment held at a whole number. Where a closed shell on a slab had orbitals that polarise easily, or a narrow gap, a start with opposed moments was tried too, and a triplet if that won, if the gap was narrow or, in r²SCAN+rVV10, if one atom had filled and empty levels close together. A molecule with a small gap was tried at other total moments. Other methods began from r²SCAN+rVV10's moments, and on a slab kept an open shell's total. The lowest state is given, and that search can miss a lower one. The values in HSE06-D3(BJ), rev-vdW-DF2 and RPBE are such single points on r²SCAN+rVV10's structures, and not those methods' own minima or saddles. RPBE has no dispersion term, so can put a state that dispersion binds, as it does a large adsorbed molecule, far too high. Short launches in RPBE start each run, seed its spins, and print the charges of r²SCAN+rVV10's orbitals, which they then hold still. Their energies and forces, of which VASP can warn, aren't used.", "search": "Paths were searched with the potential PET-MAD (PET-MAD-S 1.6, learned from r²SCAN without spin), with D3(BJ) added. From 4 choices of reacting atoms it relaxed 195 poses with the bonds half made, tried to climb from 9 of them to saddles, and drove the bonds from 20 other starts, and found 24 paths, repeats included. The choices were of these sorts: at an OH bonded to two Zn, with that group's own hydrogen; at an OH bonded to three Zn, with that group's own hydrogen; at an O atom bonded to four Zn, with the proton of a neighbour, an OH bonded to three Zn. A second learned potential made 132 further searches for saddles. 5 of the lowest paths were then tried in DFT. The record gives one that runs downhill from the gas if there is one, and otherwise the lowest, preferring those without side reactions. Each saddle has a negative curvature in DFT, and was followed down on both sides. A lower path, or another reaction altogether, may exist.", "zero_point_terms": "They are harmonic, from the vibrations of 13 atoms at and around the reacting bonds, with all the others held. Each is for r²SCAN+rVV10's own states, and needn't suit a method whose value is between others. DFT's are from central differences of 0.03 Å, which soften the turning of an X–H, so that a free H₂'s or HF's reads up to about 200i cm⁻¹. "}, "known_errors": ["This sort of step missed our check against measurements. Against 4 measured apparent activation energies, of silanes with silica's OH and of water with Al–CH₃, with zero-point terms added, r²SCAN+rVV10 was off by 0.27 eV on average (31% of their mean size), and too low in 2. On the same structures the error was 0.26 eV (30%) in HSE06-D3(BJ), 0.28 eV (33%) in rev-vdW-DF2, 0.48 eV (56%) in RPBE. Of 5 differences over 0.3 eV between those cases, r²SCAN+rVV10 had the right sign in 3, and was off by 0.45 eV (55%) on average. One reference was measured in supercritical CO₂, and one is our slope through two measured rates. No barrier of a metal precursor, or on a nitride, was checked. As a rough test of energies, one molecule's ligand exchanges in r²SCAN+rVV10 released this share of a whole cycle's measured heat, which includes the film's condensation: 72% for Al₂O₃. These checks, and any counts of repeated searches, are from calculations in our DFT code, another code. On our DFT code's structures for 81 cases, VASP's barriers and energies differed from that code's by a mean 0.016 eV in r²SCAN+rVV10 (1.4% of their mean size), by 0.009 eV or less in HSE06-D3(BJ) and RPBE (under 1%), and by 0.031 eV in rev-vdW-DF2 (3%). In the 38 quickest of 64 cases that were repeated whole, r²SCAN+rVV10's values differed by a median 0.013 eV (1%). But three of those searches ended with another path or site, and had values up to fourfold, or 1.5 eV, apart.", "In 97 random steps of this kind, searched with one potential, a second search with twice the tries found a path more than 0.1 eV lower, or one with no barrier, in 16, where barriers averaged 0.9 eV. Three slower ones hadn't ended, and neither search can find a mechanism that wasn't among its routes.", "In our DFT code, a finer k-mesh moved barriers and reaction energies by under 0.01 eV on average (under 1%), and by 0.17 eV at most.", "Energies are electronic ones, extrapolated to no smearing, with no zero-point, thermal or entropy terms and no spin–orbit coupling. They hold for this slab and coverage, and the slab's size wasn't varied for this case."], "doubts": ["Some of these results are doubtful; see the notes after them."], "reacting_bonds": {"site_and_mechanism": "at an OH bonded to three Zn, with that group's own hydrogen", "bonds_to_form": ["H112–C115", "Zn114–O107"], "bonds_to_break": ["O107–H112", "Zn114–C115"]}, "outcome": "One saddle was found on the path.", "values": [{"quantity": "barrier", "definition": "The energy of the saddle less that of the surface before the step. The path itself starts 0.12 eV above the latter, and no barrier between those two was calculated.", "eV": {"r²SCAN+rVV10": 1.51, "HSE06-D3(BJ)": 1.65, "rev-vdW-DF2": 1.47, "RPBE": 1.66}, "agreement": "The slab's 3 methods with dispersion span 0.18 eV, or 12% of r²SCAN+rVV10's value.", "zero_point_term_to_add_eV": {"r²SCAN+rVV10": -0.1}}, {"quantity": "reverse barrier", "definition": "The energy of the saddle less that of the path's end.", "eV": {"r²SCAN+rVV10": 0.69, "HSE06-D3(BJ)": 0.67, "rev-vdW-DF2": 0.66, "RPBE": 0.79}, "agreement": "The slab's 3 methods with dispersion span 0.03 eV, or 4% of r²SCAN+rVV10's value.", "zero_point_term_to_add_eV": {"r²SCAN+rVV10": -0.11}}, {"quantity": "reaction energy", "definition": "The energy of the products apart less that of the surface before the step. It's negative where the step releases energy. The surface after was relaxed from this path's end, and may not be in its lowest form.", "eV": {"r²SCAN+rVV10": 1.02, "HSE06-D3(BJ)": 1.14, "rev-vdW-DF2": 0.91, "RPBE": 0.77}, "agreement": "The slab's 3 methods with dispersion agree on the sign, and span 0.23 eV, or 23% of r²SCAN+rVV10's value. RPBE, without dispersion, has the same sign as r²SCAN+rVV10.", "zero_point_term_to_add_eV": {"r²SCAN+rVV10": -0.02}}, {"quantity": "reaction energy before anything leaves", "definition": "The energy of the path's end less that of the surface before the step.", "eV": {"r²SCAN+rVV10": 0.82, "HSE06-D3(BJ)": 0.98, "rev-vdW-DF2": 0.81, "RPBE": 0.87}, "agreement": "The slab's 3 methods with dispersion agree on the sign, and span 0.17 eV, or 21% of r²SCAN+rVV10's value. RPBE, without dispersion, has the same sign as r²SCAN+rVV10.", "zero_point_term_to_add_eV": {"r²SCAN+rVV10": 0.01}}, {"quantity": "desorption energy of what leaves", "definition": "The energy of the products apart less that of the path's end. It includes the surface's relaxation afterwards, and no barrier to it was searched for.", "eV": {"r²SCAN+rVV10": 0.2, "HSE06-D3(BJ)": 0.16, "rev-vdW-DF2": 0.1, "RPBE": -0.1}, "agreement": "The slab's 3 methods with dispersion agree on the sign, and span 0.10 eV, or 50% of r²SCAN+rVV10's value. RPBE, without dispersion, has the opposite sign to r²SCAN+rVV10.", "zero_point_term_to_add_eV": {"r²SCAN+rVV10": -0.03}}], "rate_constants": {"about": "log₁₀ of rates in s⁻¹ over one saddle at one site, by harmonic transition-state theory. Each takes its method's energies, and r²SCAN+rVV10's quantum vibrations of the atoms that the zero-point terms cover, with those under 50 cm⁻¹ raised to that. The spread is that of the methods with dispersion. It isn't the whole error, since tunnelling, other paths, anharmonic motion and the other atoms' entropy are left out. None is given where a barrier is too low for the theory, or from a molecule that the method binds by under 3kT. They haven't been checked against measurements, and aren't rates of growth or etching.", "tables": [{"of": "From the surface before the step over the saddle.", "rates": [{"celsius": 100, "log10_per_second": {"r²SCAN+rVV10": -7.1, "HSE06-D3(BJ)": -9.0, "rev-vdW-DF2": -6.6, "RPBE": -9.1}, "spread_in_decades": 2.4}, {"celsius": 200, "log10_per_second": {"r²SCAN+rVV10": -3.1, "HSE06-D3(BJ)": -4.6, "rev-vdW-DF2": -2.7, "RPBE": -4.7}, "spread_in_decades": 1.9}, {"celsius": 300, "log10_per_second": {"r²SCAN+rVV10": -0.5, "HSE06-D3(BJ)": -1.7, "rev-vdW-DF2": -0.2, "RPBE": -1.8}, "spread_in_decades": 1.5}, {"celsius": 400, "log10_per_second": {"r²SCAN+rVV10": 1.3, "HSE06-D3(BJ)": 0.3, "rev-vdW-DF2": 1.6, "RPBE": 0.2}, "spread_in_decades": 1.3}]}, {"of": "Backwards from the path's end over the saddle. The molecule can desorb instead, so this doesn't rank gases by how readily they react.", "rates": [{"celsius": 100, "log10_per_second": {"r²SCAN+rVV10": 3.6, "HSE06-D3(BJ)": 3.9, "rev-vdW-DF2": null, "RPBE": null}}, {"celsius": 200, "log10_per_second": {"r²SCAN+rVV10": 5.2, "HSE06-D3(BJ)": 5.4, "rev-vdW-DF2": null, "RPBE": null}}, {"celsius": 300, "log10_per_second": {"r²SCAN+rVV10": 6.3, "HSE06-D3(BJ)": null, "rev-vdW-DF2": null, "RPBE": null}}]}]}, "notes": ["A separate search over sites and conformers found no product of this equation alone that lies more than 0.05 eV below this path's.", "HSE06-D3(BJ)'s exact exchange is on VASP's coarser grid (PRECFOCK = Fast). "], "states": {"about": "All of these are r²SCAN+rVV10's, unless a key names another method. An atom's number is its place in the cell, and a bonded neighbour is any atom within about 1.3 times the sum of the covalent radii, which at a saddle can be a mere contact. Energies count from the surface before the step, with any arriving gas far away. An imaginary wavenumber is from DFT's curvature along a direction that the optimiser's model gave, so its size is roughly a lower limit. Stiff vibrations are the harmonic ones above 1300 cm⁻¹, of the atoms around the reacting bonds alone. A slab's gap and edges are those of the whole thin slab at its k-points, surface states and underside included, so they aren't the material's own. Where a molecule has no bound empty level, its LUMO is a state of its box. The dipole is the whole cell's, and is positive where its positive end is on top. Bader's charges are from VASP's smooth valence density, in basins that critic2 found, and in tests lay up to 0.23 e from those of our DFT code (about 6% of Si's, and 10% of H's). ", "in_order": [{"state": "the surface before the step", "is": "a minimum", "energy_eV": 0.0, "lengths_Å": {"H112–C115": 4.78, "Zn114–O107": 4.44, "O107–H112": 0.96, "Zn114–C115": 1.94}, "stiff_vibrations_per_cm": [1447, 1450, 3011, 3085, 3098, 3796, 3812], "bonded_neighbours_Å": {"O107": "H112 0.96, Zn100 2.08, Zn95 2.15, Zn93 2.22", "H112": "O107 0.96", "Zn114": "O103 1.86, O106 2.05, C115 1.94", "C115": "H118 1.09, H116 1.09, H117 1.09, Zn114 1.94"}, "bader_charges_e": {"O107": -1.3, "H112": 0.62, "Zn114": 1.0, "C115": -0.35}, "gap_eV": {"r²SCAN+rVV10": 1.54, "HSE06-D3(BJ)": 2.79}, "band_edges_from_the_vacuum_eV": {"r²SCAN+rVV10": {"highest_filled": -5.14, "lowest_empty": -3.6}, "HSE06-D3(BJ)": {"highest_filled": -5.94, "lowest_empty": -3.14}}, "dipole_e_Å": -0.21}, {"state": "the path's start", "is": "a minimum", "energy_eV": 0.12, "lengths_Å": {"H112–C115": 3.09, "Zn114–O107": 3.22, "O107–H112": 0.96, "Zn114–C115": 1.94}, "other_bonds_since_the_reactants": "Zn91–O107 and Zn97–O107 formed, and Zn93–O107 and Zn95–O107 parted"}, {"state": "the saddle", "is": "a saddle", "energy_eV": 1.51, "lengths_Å": {"H112–C115": 1.31, "Zn114–O107": 2.4, "O107–H112": 1.37, "Zn114–C115": 2.19}, "angles_deg": {"O107–H112–C115": 178, "Zn114–C115–H112": 59, "H112–O107–Zn114": 51, "C115–Zn114–O107": 71}, "imaginary_wavenumber_per_cm": 1079, "stiff_vibrations_per_cm": [1452, 1486, 1606, 2951, 3067, 3130, 3785], "bonded_neighbours_Å": {"O107": "Zn100 2.03, Zn97 2.10, Zn91 2.18", "H112": "C115 1.31, Zn114 1.88", "Zn114": "O103 1.84, O106 1.98, H112 1.88, C115 2.19, Zn97 2.57", "C115": "H118 1.09, H117 1.09, H116 1.10, H112 1.31, Zn114 2.19"}, "bader_charges_e": {"O107": -1.23, "H112": 0.37, "Zn114": 1.19, "C115": -0.29}, "gap_eV": {"r²SCAN+rVV10": 1.45, "HSE06-D3(BJ)": 2.58}, "dipole_e_Å": -0.03, "other_bonds_since_the_reactants": "Zn91–O107, Zn97–O107 and Zn97–Zn114 formed, and Zn93–O107, Zn95–O107 and Zn97–O103 parted"}, {"state": "the path's end", "is": "a minimum", "energy_eV": 0.82, "lengths_Å": {"H112–C115": 1.1, "Zn114–O107": 1.93, "O107–H112": 2.97, "Zn114–C115": 2.73}, "bonded_neighbours_Å": {"O107": "Zn114 1.93, Zn100 2.03, Zn97 2.20, Zn91 2.20", "H112": "C115 1.10", "Zn114": "O103 1.88, O107 1.93, O106 2.03", "C115": "H117 1.09, H118 1.09, H116 1.09, H112 1.10"}, "bader_charges_e": {"O107": -1.24, "H112": 0.0, "Zn114": 1.21, "C115": -0.03}, "gap_eV": {"r²SCAN+rVV10": 1.47, "HSE06-D3(BJ)": 2.72}, "dipole_e_Å": -0.01, "other_bonds_since_the_reactants": "Zn91–O107 and Zn97–O107 formed, and Zn93–O107, Zn95–O107 and Zn97–O103 parted"}, {"state": "the surface after the step", "is": "a minimum", "lengths_Å": {"Zn114–O107": 1.91}, "stiff_vibrations_per_cm": [3788], "bonded_neighbours_Å": {"O107": "Zn114 1.91, Zn100 2.03, Zn91 2.20, Zn97 2.21", "Zn114": "O103 1.87, O107 1.91, O106 2.03"}, "bader_charges_e": {"O107": -1.23, "Zn114": 1.18}, "gap_eV": {"r²SCAN+rVV10": 1.46, "HSE06-D3(BJ)": 2.71}, "band_edges_from_the_vacuum_eV": {"r²SCAN+rVV10": {"highest_filled": -5.01, "lowest_empty": -3.56}, "HSE06-D3(BJ)": {"highest_filled": -5.75, "lowest_empty": -3.04}}, "dipole_e_Å": -0.17, "other_bonds_since_the_reactants": "Zn91–O107 and Zn97–O107 formed, and Zn93–O107, Zn95–O107 and Zn97–O103 parted"}, {"state": "the leaving gas", "is": "a molecule of CH₄", "lengths_Å": {"H112–C115": 1.09}, "bonded_neighbours_Å": {"H112": "C115 1.09", "C115": "H116 1.09, H117 1.09, H112 1.09, H118 1.09"}, "bader_charges_e": {"H112": -0.04, "C115": 0.07}, "homo_lumo_gap_eV": {"r²SCAN+rVV10": 9.67, "HSE06-D3(BJ)": 10.15}}]}, "structures": {"about": "Positions in Å of the reacting groups and the atoms that hold them, with the vacuum along +z. The slab is periodic in its plane, so two bonded atoms may be printed a cell apart. The minima and saddles are r²SCAN+rVV10's.", "the path's start": "Zn91 0.89 1.54 15.70; Zn97 3.75 0.06 15.44; Zn100 3.51 3.02 15.34; O103 5.60 -0.08 16.67; O106 3.83 -2.43 17.28; O107 2.79 1.69 16.73; H112 2.89 1.76 17.68; Zn114 4.54 -0.65 18.08; C115 3.75 -0.29 19.82; H116 4.07 -1.02 20.57; H117 2.66 -0.36 19.75; H118 4.00 0.70 20.20", "the saddle": "Zn91 0.95 1.50 15.70; Zn97 3.56 0.11 15.15; Zn100 3.55 2.92 15.43; O103 6.02 -0.04 16.88; O106 3.52 -2.06 17.23; O107 2.91 1.42 16.65; H112 3.09 1.06 17.96; Zn114 4.33 -0.29 17.56; C115 3.25 0.67 19.21; H116 3.91 -0.08 19.68; H117 2.23 0.39 19.48; H118 3.52 1.61 19.68", "the path's end": "Zn91 0.98 1.47 15.71; Zn97 3.54 0.12 14.94; Zn100 3.57 2.88 15.46; O103 6.00 0.01 16.90; O106 3.47 -1.91 17.18; O107 2.97 1.35 16.65; H112 3.44 0.52 19.47; Zn114 4.16 -0.01 17.31; C115 4.23 0.02 20.04; H116 5.15 -0.08 19.45; H117 3.89 -0.96 20.36; H118 4.45 0.65 20.91"}, "notes_on_the_results": {"doubts": ["The step draws O106 and O107, which are to hold Zn114, from 5.8 to 3.3 Å apart. Its energies include any strain of that, and may be far lower at a closer pair."]}, "run_times": ["search for the lowest product with the learned potential PET-MAD and D3(BJ), 2 runs (118 to 123 atoms): 363 to 471 s each on 16 vCPUs (AMD EPYC).", "first guesses at the step's saddles with the learned potential PET-MAD and D3(BJ), 2 runs (118 to 123 atoms): 551 to 727 s each on 16 vCPUs (AMD EPYC, Intel Xeon).", "relaxations with a learned potential, and not DFT, 2 runs (113 to 118 atoms): 16 to 45 s each on one shared H100.", "checks of the proposed structures with the learned potential PET-MAD and D3(BJ), 3 runs (118 to 123 atoms): 38 to 117 s each on 8 vCPUs (AMD EPYC, Intel Xeon).", "r²SCAN+rVV10 relaxation in VASP, with the learned potential PET-MAD choosing the steps, 13 runs (113 to 118 atoms): 757 to 1,820 s each on 32 vCPUs (AMD EPYC, Intel Xeon).", "r²SCAN+rVV10 single point in VASP, after a rough start in RPBE, 16 runs (113 to 118 atoms): 502 to 2,701 s each on 32 vCPUs (AMD EPYC, Intel Xeon).", "r²SCAN+rVV10 relaxation of a molecule in VASP, with the learned potential PET-MAD choosing the steps, 3 runs (5 to 9 atoms): 188 to 521 s each on 8 vCPUs (AMD EPYC, Intel Xeon).", "r²SCAN+rVV10 single point of a molecule in VASP, after a rough start in RPBE, 3 runs (5 to 9 atoms): 97 to 213 s each on 8 vCPUs (AMD EPYC).", "relaxations with the learned potential PET-MAD and D3(BJ), 2 runs (113 to 118 atoms): 40 to 93 s each on 16 vCPUs (AMD EPYC, Intel Xeon).", "search for the step's paths with the learned potential PET-MAD and D3(BJ) (118 atoms): 2,246 s on 16 vCPUs (Intel Xeon).", "searches for saddles and their ends with a learned potential, and not DFT, 3 runs (118 atoms): 4 to 140 s each on one shared H100.", "turning groups about their bonds, with no energies: 2 s on 4 vCPUs (Intel Xeon).", "r²SCAN+rVV10 search for saddles and their ends in VASP, with the learned potential PET-MAD choosing the steps (118 atoms): 12,101 s on 32 vCPUs (AMD EPYC).", "rev-vdW-DF2 single point of a molecule in VASP, after a rough start in RPBE (5 atoms): 34 s on 8 vCPUs (AMD EPYC).", "RPBE single point of a molecule in VASP, after a rough start in RPBE (5 atoms): 19 s on 8 vCPUs (AMD EPYC).", "HSE06-D3(BJ) single point of a molecule in VASP, after a rough start in RPBE (5 atoms): 26 s on 8 vCPUs (AMD EPYC).", "rev-vdW-DF2 single point in VASP, after a rough start in RPBE, 4 runs (113 to 118 atoms): 583 to 1,727 s each on 16 vCPUs (AMD EPYC, Intel Xeon).", "RPBE single point in VASP, after a rough start in RPBE, 4 runs (113 to 118 atoms): 501 to 1,236 s each on 16 vCPUs (AMD EPYC).", "HSE06-D3(BJ) single point in VASP, after a rough start in RPBE, 4 runs (113 to 118 atoms): 815 to 1,258 s each on 32 vCPUs (AMD EPYC, Intel Xeon).", "r²SCAN+rVV10 force constants by finite differences in VASP, 4 runs (113 to 118 atoms): 13,096 to 30,715 s each on 32 vCPUs (AMD EPYC, Intel Xeon).", "r²SCAN+rVV10 force constants by finite differences in VASP (5 atoms): 571 s on 8 vCPUs (AMD EPYC)."]}